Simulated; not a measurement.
{"film": "amorphous In–Ga–Zn oxide (In:Ga:Zn = 2:1:2)", "defect": "an added O₂ molecule", "series": "O₂ molecules in amorphous In–Ga–Zn oxide (In:Ga:Zn = 2:1:2), from site to site", "method": "Plane-wave PAW DFT in our DFT code, at the one k-point (¼, ¼, ¼) and at the film's own fixed lattice. r²SCAN found the structures, with the middle of a smooth cutoff at 330 eV in the searches and then at 540 eV. HSE06, DD-PBE0 and HISS are single points at those structures, at 510 eV. DD-PBE0 has 1/ε∞ = 0.265 of exact exchange, by the film's calculated ε∞, and HISS is a double range-separated hybrid. An even number of electrons was relaxed without spin, and then tested for a lower magnetic state in r²SCAN, but not in the hybrids. \"HSE06, relaxed\" is no single point, but has each structure converged again in HSE06. At each charge DFT relaxed starting structures about the site. Where a first round of those gave a form of the wanted sort, with an even number of electrons, a learned potential proposed more. The lowest form of that sort was taken, which needn't be the lowest in the cell. Where hops were searched, it then settled, step by step, into any lower minimum that it reaches with its charge kept, either over less than 0.2 eV or, if that minimum is no hop away, by a way no higher than its lowest hop. The film wasn't annealed about it. The two added O stay bonded: as a molecule at 0, a superoxide at −1 and a peroxide at −2. Unlike other even forms, the molecule was relaxed with spin, as a triplet, and has to keep at least 1.4 of its spin of 2 on its own atoms. Two separate added O may lie lower, and so may the charge −4, as two oxide ions. The first starts lay within about 3.5 Å of the chosen O, and were followed wherever they relaxed to. No dispersion correction was added, which would lower a molecule's energy in the film. Its turning and rattling are treated as harmonic vibrations, which is crude in a wide void. A formation energy has the Fermi level at the same method's conduction edge, counts O from ½O₂ at rest, and has Kumagai and Oba's correction for a charge's images. A level (q/q′) is the Fermi level at which those charges' lowest forms tie. Unless they say otherwise, levels are counted from the same method's conduction edge in the perfect cell, with its atoms at rest, so a positive one is in the band. The valence edge is that cell's highest filled level, and a level under it means that the holes would rather be in the band. Two charges' forms may lie at different places, and what is calculated from both then includes the energy of that move. The edges are from a 2×2×2 mesh through Γ. Electrons that spread over more than a quarter of the atoms are the band's, and give no value. Atoms' charges and spins, lengths and harmonic wavenumbers are r²SCAN's, the last with all but the defect's own atoms held. A free energy adds the ideal gases, those atoms' modes and an O₂'s spin states, less the chosen O's three modes for each O of the film that those atoms include or replace, and no other change in the film's vibrations or edges. To see whether the glass itself had relaxed, each of r²SCAN's forms was undone and relaxed, which can miss a gain. A form one hop away wasn't, and may include one. It's the end of a hop that was recorded, and others may end lower. In, Ga and Zn count as bonded to O, F or N within 2.65, 2.35 and 2.5 Å, and to Cl within 0.35 more. Two anions are bonded within 2.1 Å, or 2.3 with Cl. A metal's count of O leaves out an added O₂. Its bond to O is broken or made if it passes that length by 0.15 Å on both sides. Coordinates are in Å from the middle of the defect's anions, or from the O that has most of a lone hole, as are a form's distances to the chosen site and to other forms. The film's change leaves out any atom that is added or taken out, with its bonds.", "film's_making": "The film is modelled by 7 cubic, periodic and stoichiometric cells of 161 atoms, with no surface and no hydrogen of their own. A learned potential cooled each from a melt, at 10 K/ps from 1,900 to 700 K, at no pressure. 1 more of this film's cells was dropped for beginning to crystallise. r²SCAN relaxed the cells to zero pressure, though a cube keeps a shear stress of about 1 GPa, and aged them: it put a vacancy (neutral, and +2) or a proton at each O, or a hydride beside each metal atom, relaxed, undid that and relaxed again, and kept any form that was over 0.04 eV lower with no O–O or metal–metal bond. A wider search can still find lower ones. A sputtered or ALD film isn't made so, and its structure may differ.", "known_errors": "At 30 sites of ten such defects in three compositions, r²SCAN's search was repeated with up to twice the starts and other random shakes. Of their 55 forms, 51 kept their energy within 0.05 eV. The other four differed by 0.3 to 0.5 eV (20 to 35% of r²SCAN's mean gap), two each way, so a search can miss a lower form. In cells four times as large, relaxed again in r²SCAN at the lower cutoff and with no new search, 55 formation energies moved by 0.13 eV, and 39 levels by 0.12 (root mean squares; both about 9% of that gap). Those of charged added O, of two holes and of two trapped electrons moved by up to 0.5. At the same structures, 16 r²SCAN levels differed in VASP by 0.04 eV, and 47 formation energies by 0.08 (root mean squares; 3 and 6% of that gap). From each method's conduction edge, 27 two-electron levels of added O, and of N, F or Cl in an O's place, lay on average 0.60 eV higher in r²SCAN than in the RPA with G₀W₀'s edge, and 0.42 higher in HSE06 (20 and 14% of G₀W₀'s gap). DD-PBE0's and HISS's differed from the RPA's by 2 and 4% of it (root mean squares).", "lab_check": "No energy or level of this defect in an amorphous film was compared with a measurement, so those and their trends with composition are unchecked. We found no sound measured energy of a peroxide of In, Ga or Zn. In crystals, the enthalpies of making Li₂O₂, SrO₂ and BaO₂ from their metals' oxides and O₂ were compared with measured ones, at 298 K and with r²SCAN's harmonic modes. HSE06's were too high by 0.29 eV for each added O (a root mean square; 49% of their size), which misses our bar of 0.2 eV, DD-PBE0's by 49%, HISS's by 41% and r²SCAN's by 27%. HSE06's changes between metals were off by 17% of the measured changes, within our bar of 50%. HSE06's gap of amorphous InGaZnO₄ is 21% under measured ones, and DD-PBE0's and HISS's are 8 to 9% over.", "cell": {"atoms": "In28 Ga14 Zn28 O91", "side_Å": 12.82, "film's_density_g/cm³": 6.03}, "site": "cell 6, site 149, an O that was chosen beside its cell's widest void", "cell's_gap_eV": {"r²SCAN": 1.3, "HSE06": 2.38, "DD-PBE0": 3.22, "HISS": 3.32, "HSE06, relaxed": 2.44}, "calculated_static_permittivity_in_the_correction": 13.2, "charges": [{"charge": "0", "starting_structures": "28", "it_is": "a triplet O₂ molecule", "bonds": ["O–O at 1.208 Å"], "its_anions": [{"atom": "O", "its_metals_(and_how_many_O_each_has)": "none", "Bader_charge_e": -0.08, "spin": 0.9}, {"atom": "O", "its_metals_(and_how_many_O_each_has)": "none", "Bader_charge_e": -0.01, "spin": 0.97}], "from_the_chosen_site_Å": 2.81, "film's_change": {"furthest_move": "O by 0.55 Å", "move_over_0.5_Å": "1 O", "bonds_made": "1 In–O"}, "atoms_within_3.5_Å_xyz": "O 0.42 -0.08 -0.42; O -0.42 0.08 0.42; O 1.52 1.78 1.32; Zn 2.74 0.96 -0.18; O -0.90 0.51 -2.73; O -2.47 -1.40 -0.87; O 1.30 -2.74 -0.50; In -1.39 -1.48 -2.56; O -1.78 2.67 -0.86; Zn -0.27 2.76 1.89; O -0.96 -2.75 1.82", "its_own_atoms'_wavenumbers_cm⁻¹": [1562, 203, 159, 129, 85, 49], "formation_energy_eV": {"r²SCAN": 0.01, "HSE06": 0.39, "DD-PBE0": 0.39, "HISS": 0.37, "HSE06, relaxed": 0.38}, "to_add_for_a_free_energy_eV": {"against": "0.2 bar of O₂", "100 °C": 0.58, "250 °C": 0.8}}, {"charge": "−1", "starting_structures": "14", "it_is": "a superoxide ion", "bonds": ["O–O at 1.326 Å"], "its_anions": [{"atom": "O", "its_metals_(and_how_many_O_each_has)": "In at 2.40 Å (4 O), In at 2.61 Å (4 O)", "Bader_charge_e": -0.43, "spin": 0.44}, {"atom": "O", "its_metals_(and_how_many_O_each_has)": "Zn at 2.00 Å (4 O)", "Bader_charge_e": -0.34, "spin": 0.48}], "from_the_chosen_site_Å": 3.55, "film's_change": {"furthest_move": "O by 0.55 Å", "move_over_0.5_Å": "1 O", "bonds_made": "1 In–O"}, "atoms_within_3.5_Å_xyz": "O 0.01 -0.26 -0.61; O -0.01 0.26 0.61; Zn 1.73 1.12 1.09; In -2.15 -1.19 -1.05; O 0.39 -2.65 0.89; O -2.22 0.80 -1.54; Zn 0.67 -2.66 -1.02; O 2.12 1.83 -0.85; In 1.85 0.42 -2.33; O 1.64 -1.57 -2.28; O 2.81 -0.46 1.63; Ga 1.94 -2.12 1.62; O 0.46 2.01 2.79", "its_own_atoms'_wavenumbers_cm⁻¹": [1164, 413, 290, 246, 163, 142], "highest_filled_Kohn–Sham_level,_where_it's_over_the_valence_edge_and_lies_at_the_defect,_from_the_conduction_edge_eV": {"r²SCAN": -0.65, "HSE06": -1.85, "DD-PBE0": -2.71, "HISS": -2.86, "HSE06, relaxed": -1.66}, "formation_energy_eV": {"r²SCAN": -0.17, "HSE06": 0.13, "DD-PBE0": -0.24, "HISS": -0.3, "HSE06, relaxed": 0.09}, "of_which_the_images'_correction_in_r²SCAN_eV": 0.09, "to_add_for_a_free_energy_eV": {"against": "0.2 bar of O₂", "100 °C": 0.7}}, {"charge": "−2", "starting_structures": "40", "it_is": "a peroxide ion", "bonds": ["O–O at 1.484 Å"], "its_anions": [{"atom": "O", "its_metals_(and_how_many_O_each_has)": "Zn at 2.14 Å (4 O), In at 2.28 Å (4 O), In at 2.62 Å (4 O)", "Bader_charge_e": -0.7}, {"atom": "O", "its_metals_(and_how_many_O_each_has)": "Zn at 1.96 Å (4 O), Ga at 2.06 Å (4 O)", "Bader_charge_e": -0.68}], "from_the_chosen_site_Å": 3.73, "film's_change": {"furthest_move": "O by 0.84 Å", "move_over_0.5_Å": "2 O", "bonds_made": "3 In–O"}, "atoms_within_3.5_Å_xyz": "O -0.17 -0.10 -0.71; O 0.18 0.10 0.71; Zn 1.46 1.57 0.85; Ga 1.43 -1.43 1.26; Zn 0.32 -2.10 -1.29; O 0.21 -2.63 0.58; In -2.35 -0.59 -1.20; In 1.46 0.89 -2.51; O 2.72 0.07 1.40; O 1.77 2.32 -1.06; O 1.38 -1.10 -2.60; O -2.43 1.41 -1.66; O -1.61 -2.55 -1.57", "its_own_atoms'_wavenumbers_cm⁻¹": [866, 473, 343, 321, 308, 203], "highest_filled_Kohn–Sham_level,_where_it's_over_the_valence_edge_and_lies_at_the_defect,_from_the_conduction_edge_eV": {"r²SCAN": -0.22, "HSE06": -1.33, "DD-PBE0": -2.17, "HISS": -2.25, "HSE06, relaxed": -1.24}, "formation_energy_eV": {"r²SCAN": 0.12, "HSE06": 0.32, "DD-PBE0": -0.4, "HISS": -0.41, "HSE06, relaxed": 0.24}, "of_which_the_images'_correction_in_r²SCAN_eV": 0.43, "to_add_for_a_free_energy_eV": {"against": "0.2 bar of O₂", "100 °C": 0.75}}], "between_the_charges'_forms_in_r²SCAN_Å": {"0 and −1": 1.7, "0 and −2": 1.9, "−1 and −2": 0.7}, "levels_from_the_conduction_edge_eV": {"(0/−2)": {"r²SCAN": 0.05, "HSE06": -0.04, "DD-PBE0": -0.4, "HISS": -0.39, "HSE06, relaxed": -0.07}, "(0/−1)": {"r²SCAN": -0.19, "HSE06": -0.26, "DD-PBE0": -0.63, "HISS": -0.66, "HSE06, relaxed": -0.29}, "(−1/−2)": {"r²SCAN": 0.29, "HSE06": 0.18, "DD-PBE0": -0.16, "HISS": -0.11, "HSE06, relaxed": 0.15}}, "correlation_energy_U,_the_second_electron's_level_less_the_first's_eV": {"r²SCAN": 0.48, "HSE06": 0.44, "DD-PBE0": 0.46, "HISS": 0.55, "HSE06, relaxed": 0.45}, "stablest_of_these_charges_at_the_conduction_edge,_before_any_hop": {"r²SCAN": "−1", "HSE06": "−1", "DD-PBE0": "−2", "HISS": "−2", "HSE06, relaxed": "−1"}, "those_methods_agree_on_it": false, "notes": ["At charge −2, in r²SCAN, the highest filled level lies over the conduction edge or within 0.3 eV of it, so in a larger cell the band may take its electrons."], "note_on_the_runs": "A run of rough relaxations has up to four, with the time of all and the steps of the longest.", "run_times": ["rough r²SCAN relaxations of a search, in our DFT code, 8 runs (161 to 163 atoms): 39 to 2,045 s each on 8 vCPUs (AMD EPYC, Intel Xeon).", "rough r²SCAN relaxations of a search, in our DFT code, 27 runs (161 to 163 atoms): 79 to 2,060 s each on 4 vCPUs (AMD EPYC, Intel Xeon).", "relaxations with a learned potential, and not DFT, 2 runs (163 atoms): 6 s each on one shared H100.", "r²SCAN relaxation and single point, in our DFT code (163 atoms): 667 s on 16 vCPUs (Intel Xeon).", "single points in HSE06, DD-PBE0, HISS, with the search for lower states, in our DFT code, 3 runs (163 atoms): 65 to 164 s each on one H100.", "HSE06 relaxation and single point, in our DFT code, 3 runs (163 atoms): 34 to 68 s each on one H100.", "r²SCAN force constants by finite differences, in our DFT code, 4 runs (161 to 163 atoms): 195 to 1,593 s each on 8 vCPUs (AMD EPYC, Intel Xeon).", "r²SCAN relaxation and single point, in our DFT code, 5 runs (161 to 163 atoms): 145 to 794 s each on 8 vCPUs (AMD EPYC, Intel Xeon).", "the molecule O₂ in each method, in our DFT code (2 atoms): 48 s on one H200.", "r²SCAN relaxation and single point, in our DFT code (161 atoms): 12 s on one H200.", "single points in HSE06, DD-PBE0, HISS, with the search for lower states, in our DFT code (161 atoms): 44 s on one H200.", "HSE06 relaxation and single point, in our DFT code (161 atoms): 20 s on one H200.", "single points in r²SCAN, HSE06, DD-PBE0, HISS, with the search for lower states, in our DFT code (161 atoms): 153 s on one H200.", "single points in HSE06, with the search for lower states, in our DFT code (161 atoms): 38 s on one H200."]}